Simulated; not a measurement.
{"formula": "Pd9Sn2Sb", "space_group": "P4/mmm", "property": "orbital make-up of the electronic states", "method": {"name": "r²SCAN, with Löwdin's projections of the states", "program": "our DFT code", "known_error": "In our tests on 61 crystals, our DFT code and VASP agreed within 0.05 eV on a centre and 1 point on a share nine times in ten, but another choice of orbitals often changes a share by 10 to 60% of itself, and typically moves a centre by 0.1 eV, or by 0.3 for an early metal's d and 0.7 for a metal's p."}, "notes": ["Our DFT code projects the states on free atoms' orbitals, made orthogonal by Löwdin's method, and our own script averages over energy, so counts and shares are approximate.", "A shell's centre is the mean energy of the middle 80% of its filled states, over all its element's atoms, and its marks are the means around their 10% and 90% points. Its count includes its share of the bonds, so a formally empty shell has one too.", "Energies are from the Fermi level, and states are counted down to −12 eV, or −17 for Sn 5s, Sn 5p, Sb 5s and Sb 5p. A shell may have gaps between its marks, so its centre is a mean and needn't be a level. Weight in a distant band can pull a mark far out, and the centre too.", "Densities of states are of both spins, and are converged to about 5%, except beside narrow peaks and in dips. Those at the Fermi level are averaged over about 0.1 eV, so beside a steep edge they take in its tail.", "The rest of the states lies in shells that aren't named, such as most elements' outer s, or in no orbital, as between the atoms. Most metals' empty p shells aren't projected on, so their neighbours' counts and shares take in part of that weight.", "These states are calculated without spin–orbit coupling, which would split Sb 5p and Sn 5p."], "structure": {"cell": {"a": 4.009, "c": 12.008}, "sites": [["Pd", "1a", 0, 0, 0], ["Pd", "2e", 0, 0.5, 0.5], ["Pd", "2g", 0, 0, 0.3327], ["Pd", "4i", 0, 0.5, 0.1667], ["Sn", "2h", 0.5, 0.5, 0.3351], ["Sb", "1c", 0.5, 0.5, 0]], "relaxed_in": "r²SCAN", "starting_structure": "a calculated one from the Alexandria database"}, "values": {"filled_shells": {"Pd 4d": {"electrons_per_atom": 9.4, "centre_eV": -3.14, "lower_mark_eV": -5.1, "upper_mark_eV": -1.4}, "Sn 5s": {"electrons_per_atom": 1.4, "centre_eV": -7.95, "lower_mark_eV": -9.8, "upper_mark_eV": -1.3}, "Sn 5p": {"electrons_per_atom": 2.4, "centre_eV": -4.58, "lower_mark_eV": -6.2, "upper_mark_eV": -1.7}, "Sb 5s": {"electrons_per_atom": 1.6, "centre_eV": -10.15, "lower_mark_eV": -11.8, "upper_mark_eV": -1.9}, "Sb 5p": {"electrons_per_atom": 3.0, "centre_eV": -5.13, "lower_mark_eV": -6.6, "upper_mark_eV": -1.6}}, "states_at_the_fermi_level_per_eV_per_atom": 0.3, "mean_states_per_eV_per_atom_in_ranges_from_the_fermi_level": {"−1.5 to 0 eV": 0.63, "−0.3 to 0 eV": 0.18, "0 to 0.3 eV": 0.43, "0 to 1.5 eV": 0.43}, "shares_at_the_fermi_level_percent": {"Pd 4d": 51, "Sb 5p": 17, "Sn 5p": 13, "Sn 5s": 1, "Sb 5s": 1, "the rest": 17}, "states_at_the_fermi_level_per_eV_per_atom_of_its_element": {"Pd 4d": 0.2, "Sn 5s": 0.022, "Sn 5p": 0.23, "Sb 5s": 0.036, "Sb 5p": 0.6}}, "ground_state": {"method": "r²SCAN", "program": "our DFT code", "energy_above_hull_meV_per_atom": 17, "magnetic_order": "none"}, "notes_on_the_results": {"notes": ["Within 1.5 eV of the Fermi level the density of states, per eV and atom and averaged over about 0.1 eV, is highest (1.33) at the lower end of that range. Within 1.5 eV of the Fermi level it is lowest (0.080) at −0.40 eV."]}, "run_times": {"this_property": ["Our DFT code, r²SCAN single point with density of states (12 atoms, 243 k-points, 1,536-point k-mesh for the density of states): 24 s on 16 vCPUs (AMD EPYC)."]}}